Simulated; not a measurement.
{"formula": "C12H10Cl3P", "space_group": "C2/c", "property": "band gap", "method": {"name": "HSE06, without phonons or spin–orbit coupling, but for the values that name the coupling", "program": "dft", "known_error": "In our tests on crystals of molecules or rare-gas atoms, HSE06's gap was 2 to 4.6 eV narrower than our G₀W₀'s and 3.8 narrower than one measured band gap, though 0.3 above one edge of absorption."}, "notes": ["HSE06's band edges were sought on its k-mesh, at points where the ground state's bands lie at or near their edges, and where its own levels pointed to a narrower gap. So a place that symmetry doesn't fix is usually taken from those bands, and is only rough.", "Coordinates of k are in the reciprocal axes of the conventional cell."], "values": {"band_gap_eV": 4.53, "gap_type": "indirect", "valence_top_at": "zone-boundary point k = (1, 0, 0)", "conduction_bottom_at": "near k = (0.86, 0, 0.45)", "least_direct_gap_eV": 4.6, "least_direct_gap_at": "near k = (0, 0.67, 0)", "band_gap_with_spin_orbit_eV": 4.53}, "structure": {"cell": {"a": 14.406, "b": 10.604, "c": 7.879, "beta": 96.53}, "sites": [["C", "8f", 0.1099, 0.3234, 0.3033], ["C", "8f", 0.1118, 0.4423, 0.3787], ["C", "8f", 0.1922, 0.2635, 0.271], ["C", "8f", 0.1975, 0.5006, 0.4235], ["C", "8f", 0.2199, 0.0602, 0.604], ["C", "8f", 0.2226, 0.1782, 0.6815], ["H", "8f", 0.0481, 0.4898, 0.4029], ["H", "8f", 0.1531, 0.0162, 0.5633], ["H", "8f", 0.1583, 0.226, 0.7021], ["H", "8f", 0.1899, 0.1711, 0.2122], ["H", "8f", 0.1988, 0.4071, 0.9826], ["P", "4e", 0, 0.2437, 0.25], ["Cl", "4e", 0, 0.0531, 0.25], ["Cl", "8f", 0.0243, 0.2415, 0.9729]], "relaxed_in": "r²SCAN+rVV10", "starting_structure": "a measured one from the Crystallography Open Database"}, "ground_state": {"method": "r²SCAN+rVV10", "program": "dft", "energy_above_hull_meV_per_atom": 151, "band_gap_eV": 3.78, "magnetic_order": "none"}, "notes_on_the_results": {"notes": ["Spin–orbit coupling doesn't change the gap in r²SCAN on this structure, and so is taken not to change HSE06's."]}, "run_times": {"this_property": ["HSE06 single point with band energies (52 atoms, 12 k-points, bands at 6 k-points): 22 s on 16 vCPUs (AMD EPYC).", "r²SCAN single point, 2 runs (52 atoms): 8 s (18 k-points) and 11 s (72 k-points) on 16 vCPUs.", "r²SCAN single point with band energies, 3 runs (52 atoms, 18 k-points): from 13 s (bands at 59 k-points) to 27 s (bands at 15 k-points) on 16 vCPUs, summing to 58 s.", "r²SCAN+SOC single point with band energies (52 atoms, 18 k-points, with a search for the band edges over many further k-points): 15 s on 16 vCPUs (AMD EPYC).", "Together these used 30 vCPU-minutes.", "Of these, the runs added for a study of the band edges with spin–orbit coupling (methods run: r²SCAN, r²SCAN+SOC) used 25 vCPU-minutes.", "A calculation may also rest on runs that weren't added for it."]}}